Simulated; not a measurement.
{"formula": "HfP2", "space_group": "I4/mcm", "property": "optical response and colour of a metal", "method": {"name": "r²SCAN", "program": "dft", "known_error": "In our tests on 21 metals, its reflectance near 633 nm missed the measured one by 4 percentage points in the median, but by 19 to 28 in copper, TiN and AuAl₂, and in an earlier test by 38 in VN."}, "notes": ["The spectrum is that of independent particles, without local fields or spin–orbit coupling. The free electrons' damping isn't calculated, but taken as 0.1 eV. The transitions between bands are smeared by 0.1 eV, and their lifetimes, which would smooth peaks and dips, are left out.", "A reflectance is a flat surface's at normal incidence, and the colour is that of its mirror reflection in daylight. They and ε are means over polarisations. The film is free-standing and has that mean ε, and the sunlight is AM1.5G. The sphere is far smaller than the wavelength, and a value for a range is a mean over photon energy.", "The lowest plasmon is taken as the first energy at which ε₁ rises through zero with an ε₂ under 2, or under 5 if that zero is sharp. The strongest peak of energy loss can lie far higher."], "structure": {"cell": {"a": 5.597, "c": 6.528}, "sites": [["Hf", "4a", 0, 0, 0.25], ["P", "8h", 0.1371, 0.6371, 0]], "relaxed_in": "r²SCAN", "starting_structure": "a calculated one from the Alexandria database"}, "values": {"unscreened_plasma_energy_of_free_electrons_eV": 3.32, "least_unscreened_plasma_energy_over_polarisations_eV": 3.02, "polarisation_of_plasmon_and_onset": "along c", "lowest_plasmon_eV": 0.79, "interband_onset_eV": 0.81, "width_of_clear_window_above_plasmon_eV": 0.02, "reflectance_percent": {"450 nm": 45, "550 nm": 41, "633 nm": 39, "650 nm": 39}, "permittivity_at_633_nm": {"ε1": 14, "ε2": 9.0}, "interband_ε2": {"0.5 eV": 0.37, "0.75 eV": 1.6, "1 eV": 6.0, "1.25 eV": 9.2, "1.5 eV": 9.5, "2 eV": 8.8, "3 eV": 16, "5 eV": 15}, "colour_CIELAB": {"L*": 70, "a*": 0, "b*": -4, "C*": 4}, "sunlight_absorbed_by_an_opaque_piece_percent": 59, "daylight_through_a_10_nm_film_percent": 34, "width_of_hyperbolic_range_eV": 0.03, "absorption_of_a_small_sphere_in_water_um2_per_um3": {"400 to 700 nm": 6.5, "700 to 1350 nm": 3.5}, "mean_interband_ε2_from_800_to_2500_nm": 5.6}, "ground_state": {"method": "r²SCAN", "program": "dft", "energy_above_hull_meV_per_atom": 0, "magnetic_order": "none"}, "notes_on_the_results": {"notes": ["The free electrons' plasma energy is 3.32 eV (3.0 across c and 3.8 along c). The plasmon is given for light polarised along c, where the crystal conducts best. With the transitions between bands, the lowest plasmon lies at 0.79 eV, where that polarisation's ε₁ rises through zero and ε₂, with the free electrons' part, is 3.8. With such a loss a zero counts only if its width is under a fifth of its energy, and this one's width is 0.10 eV, which depends on the assumed damping. By axis, the lowest plasmons are: none under 8 eV (a zero at 0.64 eV is too damped) across c and 0.79 eV along c.", "Up to 8 eV, the mean ε₂ of the transitions between bands has local peaks of 19 at 3.6 eV and 20 at 4.4 eV. For light polarised along c, the ε₂ of the transitions between bands first reaches 1 at 0.81 eV. It stays under 1 from the plasmon up to 0.81 eV, which is a clear window of 0.02 eV, less than the transitions are smeared by.", "Between 0.5 and 5 eV, a small sphere of it in water absorbs with its most prominent peak at 0.75 eV, where its cross-section for each volume is 8.7 μm² per μm³ and ε is −3.2 + 3.9i for the polarisation that absorbs most. By 5 eV that cross-section has risen further, to 36. The sphere's plasmon needs ε₁ near −3.5 and a small ε₂.", "From 5.24 eV to 5.70 eV, ε₁ is negative for one polarisation and positive for another, and that is the widest of several such stretches. But to count as hyperbolic it has to be larger in size than ε₂ in both, and no such range is 0.05 eV wide. Within that stretch it comes nearest at 5.40 eV, where ε is −1.4 + 17i across c and 0.63 + 9.5i along c."]}, "run_times": {"this_property": ["r²SCAN single point with independent-particle optics (6 atoms, 576 k-points, 288-point k-mesh for the optics, 78 bands, k·p interpolation between the k-points): 33 s on 4 vCPUs (AMD EPYC)."]}}